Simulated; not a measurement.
{"formula": "TaCoAl", "space_group": "Cmcm", "property": "relaxed structure and formation energy", "method": {"name": "r²SCAN", "program": "dft", "known_error": "On magnetic metals in our tests, it missed measured formation enthalpies by 0.08 eV per atom and volumes by 2% on average. Its competing phases and elements may have used any of our builds. Put on one zero, their energies agreed within 0.13 meV per atom in nine of ten, but about one magnetic run in fifty ended in another state."}, "notes": ["A learned potential took the relaxation's first steps, and DFT finished it. No distortion of lower symmetry was looked for, except any that an order of spins or orbitals brings, so the crystal may be unstable against one.", "The values with spin–orbit coupling rest on a further run, with no atom moved and the spins started along c. All the others leave it out.", "The hull is built from a list of measured and predicted phases of these elements, in the same method. Most of those were relaxed by a learned potential and then loosely by DFT, which in a few left the potential's cell as it was.", "In our tests the cohesive energies of 22 transition metals missed by 0.4 eV per atom on average, and a compound carries its elements' errors in proportion.", "The states at the Fermi level are averaged over about 0.1 eV.", "The formation energy is relative to bcc Ta, ferromagnetic fcc Co (lower in r²SCAN than its usual form) and fcc Al.", "Our list of phases has no other structure of this formula, so none was compared.", "r²SCAN puts the magnetic metals Cr, Fe and Co too low in energy beside many of their compounds, so one that has been made can seem unstable, most of all where that element is among its competing phases. In our tests, the formation energies of CoSb, Co₂P, Zr₂Co, HfCo₂, FeGe, FeSi and Cr₃Si lay about 0.1 to 0.2 eV per atom above measured ones, but those of Pt's alloys with Cr or Fe (CrPt₃, FePt, FePt₃ and Fe₃Pt) lay about as far below.", "r²SCAN can give a metal moments that are too large, or that the real one lacks, and can choose the wrong order."], "structure": {"cell": {"a": 4.043, "b": 10.242, "c": 4.123}, "sites": [["Ta", "4c", 0, 0.0984, 0.25], ["Co", "4c", 0, 0.7538, 0.25], ["Al", "4c", 0, 0.3991, 0.25]], "relaxed_in": "r²SCAN", "before_relaxation": {"source": "a calculated one from the Alexandria database", "space_group": "Cmcm", "cell": {"a": 4.023, "b": 10.466, "c": 4.097}, "sites": [["Ta", "4c", 0, 0.0967, 0.25], ["Co", "4c", 0, 0.7524, 0.25], ["Al", "4c", 0, 0.3977, 0.25]]}}, "values": {"formation_energy_eV_per_atom": -0.329, "energy_above_hull_meV_per_atom": 125, "cohesive_energy_eV_per_atom": 5.75, "band_gap_eV": 0.0, "states_at_fermi_level_per_eV_per_atom": 0.41, "unenhanced_sommerfeld_coefficient_mJ_per_K2_per_mol_of_atoms": 0.96, "density_g_per_cm3": 10.38, "volume_Å3_per_atom": 14.23, "magnetic_order": "antiferromagnetic", "kind_of_order_is_decided_in_this_method": true, "net_moment_μB_per_formula_unit": 0.0, "formation_energy_with_spin_orbit_eV_per_atom": -0.33, "band_gap_with_spin_orbit_eV": 0.0, "states_at_fermi_level_with_spin_orbit_per_eV_per_atom": 0.41, "dimensions_of_bonding": 3, "is_polar": false, "nearest_neighbours_Å": {"Co–Al": 2.51, "Ta–Co": 2.56}, "neighbours": {"Ta": "4 Co (2 at 2.56 and 2 at 2.57 Å), 7 Al (2 at 2.87, 4 at 2.89 and 1 at 3.08 Å) and 2 Ta at 2.88 Å", "Co": "4 Al (2 at 2.51 and 2 at 2.59 Å), 4 Ta (2 at 2.56 and 2 at 2.57 Å) and 4 Co at 2.89 Å [distorted cuboctahedron]", "Al": "4 Co (2 at 2.51 and 2 at 2.59 Å), 7 Ta (2 at 2.87, 4 at 2.89 and 1 at 3.08 Å) and 2 Al at 2.92 Å"}, "lowest_mixture_of_other_formulas": [{"formula": "Co2TaAl", "space_group": "Fm-3m", "share_of_atoms": 0.571, "formation_energy_eV_per_atom": -0.5, "structure_is_from": "the Materials Project"}, {"formula": "Ta2CoAl3", "space_group": "P6_3/mmc", "share_of_atoms": 0.286, "formation_energy_eV_per_atom": -0.436, "structure_is_from": "OQMD"}, {"formula": "Ta2Al", "space_group": "P4_2/mnm", "share_of_atoms": 0.143, "formation_energy_eV_per_atom": -0.302, "structure_is_from": "the Materials Project"}], "energy_above_that_mixture_meV_per_atom": 125}, "run_times": {"relaxation_and_ground_state": ["The learned potential PET-OMat, first guess at the structure, which DFT may not use (6 atoms): 9 s on 4 vCPUs (AMD EPYC).", "r²SCAN single point, 8 runs (6 atoms): from 8 s (120 k-points, spin-polarised) to 48 s (1,120 k-points, spin-polarised) on 4 vCPUs (Intel Xeon), summing to 3.4 min.", "r²SCAN single point, 8 runs (12 atoms, spin-polarised): from 5 s (280 k-points, light settings) to 20 s (288 k-points, light settings) on 16 vCPUs, summing to 97 s.", "r²SCAN relaxation, 3 runs (spin-polarised): from 14 s (6 atoms, 480 k-points, 6 steps) to 45 s (12 atoms, 245 k-points, 5 steps) on 16 vCPUs (Intel Xeon), summing to 76 s.", "r²SCAN single point with band energies (12 atoms, 560 k-points, bands at 243 k-points, spin-polarised): 30 s on 16 vCPUs (Intel Xeon).", "r²SCAN single point with density of states (12 atoms, 147 k-points, 1,176-point k-mesh for the density of states, spin-polarised): 6 s on 16 vCPUs (AMD EPYC).", "r²SCAN+SOC single point with density of states (12 atoms, 147 k-points, 1,176-point k-mesh for the density of states): 72 s on 16 vCPUs (Intel Xeon).", "Together these used 89 vCPU-minutes."]}}